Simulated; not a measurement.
{"formula": "Co4ZnGa3", "space_group": "P4/mmm", "property": "phonon-limited electrical resistivity", "method": {"name": "An attempt at harmonic phonons and their coupling to the electrons by linear response in r²SCAN, without spin–orbit coupling, and then at the Boltzmann equation, whose result our own script scales to the converged plasma energy", "program": "dft", "known_error": "In our tests it gave 0.35 to 1.6 times the measured resistivities of 37 compounds, and typically 0.85 times."}, "notes": ["The remaining notes are on the crystal's structure and ground state.", "r²SCAN puts the magnetic metals Cr, Fe and Co too low in energy beside many of their compounds, so one that has been made can seem unstable, most of all where that element is among its competing phases.", "r²SCAN can give a metal moments that are too large, or that the real one lacks, and can choose the wrong order."], "caution": "Some of these results are doubtful; see the notes after them.", "structure": {"cell": {"a": 2.883, "c": 11.263}, "sites": [["Co", "2g", 0, 0, 0.1284], ["Co", "2g", 0, 0, 0.3759], ["Zn", "1c", 0.5, 0.5, 0], ["Ga", "1d", 0.5, 0.5, 0.5], ["Ga", "2h", 0.5, 0.5, 0.2478]], "relaxed_in": "r²SCAN", "starting_structure": "a calculated one from the Alexandria database"}, "values": {"resistivity_300K_microohm_cm": null}, "ground_state": {"method": "r²SCAN", "program": "dft", "energy_above_hull_meV_per_atom": 24, "magnetic_order": "antiferromagnetic"}, "notes_on_the_results": {"notes": ["No value is given. The ground state has moments, which a run in PBEsol didn't keep, and this calculation is of the crystal without them.", "The run's numbers follow all the same. They may be far off.", "The DFT code relaxed the crystal again in r²SCAN, where its volume is 2.1% smaller and its cell's proportions change by 2%. Linear response gave its harmonic phonons and their coupling to the electrons, on a mesh that stands for a supercell 11 Å wide. The electrons' smearing of 0.4 eV, with which the phonons were calculated, can hide a weak charge-density wave. For the sums over the Fermi surface, the phonons and their coupling were interpolated onto a much denser mesh.", "By the Boltzmann equation, phonons give a perfect crystal 5.20 μΩ cm at 300 K, as the inverse of its mean conductivity. It is 5.02 in the plane of a and b, and 5.60 along c.", "Carriers, in r²SCAN: a plasma energy of 3.67 eV, 0.28 states per eV per atom at the Fermi level, and a root mean square speed of 0.46 × 10⁶ m/s. The plasma energy is a root mean square over directions. It is 3.78 in the plane of a and b, and 3.43 along c. The density of states is averaged over much less than 0.1 eV, and a mean over that range differs from it.", "Scattering: λ = 0.05, and λ_tr = 0.06 with each collision counted by how much it turns the current. Half of λ_tr comes from phonons under 22.0 meV. The lifetime, by Drude's formula, is 70.0 fs.", "In μΩ cm, the resistivity is 1207 λ_tr over the square of the plasma energy in eV, times 0.93 for how fully 300 K excites the phonons, and times 0.99 for the rest: the current favours the states that scatter least, and the bands change within kT of the Fermi level. With only the temperature and the phonons' excitation changed, as in Ziman's formula, it rises by 0.378% per K at 300 K, and falls to 0.63 μΩ cm at 77 K, where that formula errs high. Half of the resistivity at 77 K comes from phonons under 18.8 meV.", "The mean free path, weighted by the current, is 39.6 nm. A square wire 8 nm wide along a, the best of three directions at right angles, would have 29.1 μΩ cm, if its walls scatter every electron diffusely. Wires in other directions may differ: in our two tests on cubic metals, they gave up to 7% more in NiAl, and about twice as much in ReO₃.", "By Drude's formula, the resistivity is scaled from the plasma energy on the Fermi surface's mesh to the converged one. The mean free path isn't scaled, and its change with the mesh isn't given. With an eighth of the points on the mesh for the Fermi surface, the resistivity comes out within 1%, and the wire's differs by under 1%. The full mesh's density of states is within 3% of the converged one. The phonons' own mesh wasn't refined. At q = (0, 0, 0.5), q = (0.5, 0, 0.5) and q = (0.5, 0.5, 0.5) in the reciprocal axes of the cell that is given, where a distortion would double the primitive cell, the phonons are merely interpolated, so an instability there could be missed.", "The remaining notes are on the crystal's structure and ground state.", "In its magnetic order, a distortion strains the crystal by up to 2.2%, which is averaged out in the structure that is given."]}, "run_times": {"this_property": ["r²SCAN single point, 2 runs (8 atoms): 8 s (98 k-points) and 14 s (864 k-points) on 4 vCPUs (Intel Xeon).", "r²SCAN relaxation (8 atoms, 392 k-points, 5 steps): 23 s on 4 vCPUs (Intel Xeon).", "r²SCAN DFPT electron–phonon coupling with its ground state, Boltzmann resistivity and Eliashberg equations (8 atoms, 432 k-points, 16-point q-mesh, 8,192-point fine k- and q-mesh): 24 min on 60 vCPUs (Intel Xeon).", "Together these used 24 vCPU-hours."]}}